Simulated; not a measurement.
{"series": "Loss of NMe2 from MCp2(NMe2) as a radical, in the gas", "what_changes": "the central atom, M", "about": "These values are gathered from the members' own records, and the series may have further members that aren't given here. A pair of members is compared in the methods that have both. The methods disagree on it if two put it in opposite orders, each by more than any stated margin, and it's otherwise too close to tell if one is within that margin. Signs are counted likewise. A percentage is null where the mean size is within the margin. Agreement between methods doesn't show that they're right.", "quantities": [{"quantity": "the reaction's enthalpy at 298 K, in kJ/mol", "methods_and_checks": ["Single points, in Gaussian bases, on PBE0-D3(BJ) structures, with shared vibrational and spin–orbit terms. CCSD(T) is in a triple-zeta basis, with MP2's correction to quadruple zeta. A member may never have been made. The check that follows covers only the members that are marked as within it. On 30 measured transition metals' bond enthalpies (nearly all to F, Cl or methyl, and none of them to Zr or Hf), ωB97M-V is off by a mean of 18 kJ/mol (4.8%), and passes the marks that were set beforehand."], "members": [{"member": "ScCp2(NMe2)", "note": "ωB97M-V's reaction energy is 27 kJ/mol below CCSD(T)'s 354 (both electronic), so the main value is unsure.", "ωB97M-V": 310.9, "PBE0-D3(BJ)": 299.7, "r²SCAN-D4": 302.1, "ωB97M(2)": 332.5, "CCSD(T)": 338.3}, {"member": "YCp2(NMe2)", "note": "The DFT code warned of YCp2 in CCSD(T) (large singles), so that method's value is less sure.", "ωB97M-V": 359.0, "PBE0-D3(BJ)": 337.8, "r²SCAN-D4": 332.7, "ωB97M(2)": 353.9, "CCSD(T)": 362.8}, {"member": "LaCp2(NMe2)", "note": "CCSD(T) is unsure for LaCp2, whose T1 diagnostic is 0.070.", "ωB97M-V": 345.4, "PBE0-D3(BJ)": 321.0, "r²SCAN-D4": 314.9, "ωB97M(2)": 339.2, "CCSD(T)": 346.8}], "agreement": {"margin": 4.0, "all methods": {"on_each_member's_sign": {"agree": 3, "disagree": 0}, "on_each_pair's_order": {"agree": 3, "disagree": 0}}, "PBE0-D3(BJ) against ωB97M-V": {"on_each_member's_sign": {"agree": 3, "disagree": 0}, "on_each_pair's_order": {"agree": 3, "disagree": 0}, "mean_difference": -18.9, "mean_absolute_difference_as_percent_of_the_mean_size": 5.6, "mean_absolute_difference_in_changes_between_members_as_percent_of_their_mean_size": 27.4}, "r²SCAN-D4 against ωB97M-V": {"on_each_member's_sign": {"agree": 3, "disagree": 0}, "on_each_pair's_order": {"agree": 3, "disagree": 0}, "mean_difference": -21.9, "mean_absolute_difference_as_percent_of_the_mean_size": 6.5, "mean_absolute_difference_in_changes_between_members_as_percent_of_their_mean_size": 45.1}, "ωB97M(2) against ωB97M-V": {"on_each_member's_sign": {"agree": 3, "disagree": 0}, "on_each_pair's_order": {"agree": 3, "disagree": 0}, "mean_difference": 3.43, "mean_absolute_difference_as_percent_of_the_mean_size": 3.2, "mean_absolute_difference_in_changes_between_members_as_percent_of_their_mean_size": 57.8}, "CCSD(T) against ωB97M-V": {"on_each_member's_sign": {"agree": 3, "disagree": 0}, "on_each_pair's_order": {"agree": 3, "disagree": 0}, "mean_difference": 10.9, "mean_absolute_difference_as_percent_of_the_mean_size": 3.2, "mean_absolute_difference_in_changes_between_members_as_percent_of_their_mean_size": 54.1}}}, {"quantity": "the length of the bond that breaks, in Å", "methods_and_checks": ["Relaxed in PBE0-D3(BJ), in the DFT code. On 33 measured gas-phase bond lengths, PBE0-D3(BJ) is off by a mean of 0.009 Å (0.5%), and passes the marks that were set beforehand."], "members": [{"member": "ScCp2(NMe2)", "PBE0-D3(BJ)": 2.038}, {"member": "YCp2(NMe2)", "PBE0-D3(BJ)": 2.178}, {"member": "LaCp2(NMe2)", "PBE0-D3(BJ)": 2.261}]}]}